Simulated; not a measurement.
{"material": "amorphous SiO₂/largely crystalline HfO₂ with an oxide layer of 50% Ce and 50% Sr", "family": "dipole layers between amorphous silica and largely crystalline hafnia", "design": {"dopant": "Sr", "codopant": "Ce", "share": 50}, "added_cations_1e14_per_cm2": {"Ce": 3.63, "Sr": 3.63}, "method": "Learned potentials made this structure. NEP89 quenched the two films, and PET-MAD relaxed them, and then, with every mass set to 25 u, melted the middle of the stack at 5000 K, held it at 3200 K for 4.5 ps, cooled it to 1400 K in 9 ps and then to 100 K, and relaxed it. r²SCAN at 500 eV (PAW, Γ point, dipole correction) then relaxed it for up to 12 steps, towards 0.12 eV/Å. Atoms tagged 0 stayed where the potentials put them, and those tagged 2 moved as one body. The undoped stacks' and crystalline oxides' values were calculated beforehand in the DFT code, with the same PAW files. A threshold shift is the vacuum step of a blank, which is the same stack with a layer of HfO₂, less this stack's.", "check_against_measurements": "This method missed its check: for six elements, differences between mean shifts were 0.32 V off, where 0.25 was allowed and predicting no change gives 0.44. That supports a large change's direction, and not its size. The other quantities are unchecked. No measured shift was compared for Ce. Measured with Sr alone, in other stacks: the most negative of five caps of unknown dose (Kirsch et al., Applied Physics Letters, 2008), whose shifts were 0.25 to 0.6 V in size (Sivasubramani et al., VLSI Symposium 2007).", "limits": "There is no silicon channel, gate metal or fixed charge, and the layer was put at the interface by hand. The potentials have no explicit long-range electrostatics. PET-MAD's energies favour large dipoles more than r²SCAN's do, so it probably exaggerates differences between layers. The slab's free faces can set its gap. The melt's height is fixed by an assumed volume for each oxide, which the added thickness mostly repeats.", "note": "This is one small glass. Its step scatters from glass to glass by 0.6 to 1.2 V, depending on the layer, so only the mean of many is a prediction. A state's shares are as the DFT code divides it among the atoms, and another division would give other shares.", "zero_of_the_shifts": "The blank only adds HfO₂ to HfO₂, which should shift nothing, yet its vacuum step lies 0.26 ± 0.05 V from that of the stack with no layer, for an unknown cause. So the zero of these shifts is unsure by about that much, and those from the blank were mostly more negative than the measured ones.", "threshold_shift_of_all_cells_V": {"mean": -0.709, "standard_error": 0.071, "cells": 123, "mean_from_the_stack_with_no_layer": -0.44}, "r2SCAN": {"vacuum_step_hafnia_less_silica_eV": -1.133, "slab_gap_eV": 1.189, "highest_filled_state_shares": {"O": 0.94, "Si": 0.03, "Hf": 0.01, "Sr": 0.0, "Ce": 0.01}, "lowest_empty_state_shares": {"O": 0.04, "Si": 0.0, "Hf": 0.0, "Sr": 0.0, "Ce": 0.95}, "threshold_shift_V": 0.117, "largest_force_left_eV_per_angstrom": 0.714, "dopants": {"Ce": {"effective_coordination_number": 5.05, "oxygen_bond_angstrom": 2.247, "share_of_its_oxygens_on_Si": 0.45, "share_of_its_oxygens_on_Hf": 0.59}, "Sr": {"effective_coordination_number": 4.93, "oxygen_bond_angstrom": 2.54, "share_of_its_oxygens_on_Si": 0.72, "share_of_its_oxygens_on_Hf": 0.28}}, "Si_O_Si_bridges": 40, "oxygens_on_one_Si": 16, "O_O_bonds": 0}, "structure_from_the_learned_potentials": {"cell_angstrom": [10.5, 10.5, 29.0], "elements": "O Si O O O Si Si Si Si O O Si O O O O Si O O O O O O Si O Si O O O O O Si O O O O Si O O Si O O Si O Si Si O O O Si Si Si Si O Si Si O Si O O O Si Si O O O O O O O O O O Hf O O O Hf Hf Hf O O O Hf O O O O Hf Hf Hf Hf O Hf Hf O O O O O Hf Hf O O O Hf Hf Hf O O O O O O O Hf O O O O O O O Hf O O Hf Hf Hf O O Hf O O O O Hf O O O O O O Hf O O O Sr Ce O Ce Ce O Sr O Ce Sr O O O O Sr O O", "tags": "10011101111111000001100011010111011110101011100001010001110100000111000122221112212121111111212211222121222122221112111221121212211122112211221211111111111111111111", "positions_angstrom": [[3.172, 10.114, 14.143], [4.524, 10.298, 5.71], [1.972, 4.996, 6.256], [3.149, 0.048, 9.51], [5.165, 3.892, 12.962], [4.996, 2.758, 11.818], [3.104, 3.962, 6.826], [9.825, 7.173, 12.074], [3.14, 10.386, 15.796], [1.123, 8.793, 9.808], [8.879, 6.047, 12.788], [1.755, 10.201, 10.293], [1.674, 1.678, 13.354], [7.294, 4.542, 10.718], [4.598, 0.019, 7.348], [3.506, 0.895, 5.047], [0.924, 6.164, 6.721], [7.426, 4.479, 6.103], [9.435, 8.549, 8.42], [2.234, 10.072, 11.815], [9.054, 2.639, 10.535], [1.912, 10.171, 6.652], [0.801, 6.593, 8.29], [9.848, 1.529, 6.054], [0.907, 6.871, 12.362], [7.484, 7.001, 16.428], [3.828, 8.836, 5.486], [8.541, 8.281, 16.394], [4.62, 3.964, 6.159], [5.572, 6.639, 19.789], [4.503, 6.163, 10.044], [0.056, 7.706, 9.236], [3.237, 8.404, 8.004], [0.661, 0.901, 10.13], [2.313, 5.044, 10.972], [6.385, 7.469, 11.444], [2.767, 0.625, 12.927], [7.57, 10.186, 7.303], [6.507, 2.159, 11.454], [2.565, 8.672, 6.53], [9.296, 0.658, 12.11], [9.697, 3.078, 6.461], [7.847, 3.169, 11.499], [2.522, 1.328, 16.084], [5.729, 7.261, 9.988], [2.15, 1.126, 5.93], [9.974, 0.565, 7.367], [9.91, 5.659, 6.337], [6.497, 2.114, 6.69], [3.579, 4.804, 9.927], [7.138, 0.727, 6.12], [9.62, 1.111, 10.641], [8.919, 4.444, 6.809], [8.658, 4.427, 8.427], [4.135, 9.626, 8.633], [7.279, 4.974, 9.136], [5.286, 8.784, 9.456], [1.748, 5.479, 12.496], [6.092, 4.233, 8.305], [4.118, 1.493, 12.418], [2.488, 2.455, 6.826], [8.942, 10.105, 8.185], [6.124, 3.7, 6.762], [1.508, 7.546, 6.047], [8.492, 1.073, 5.275], [6.894, 6.558, 9.05], [8.658, 0.194, 9.662], [9.725, 7.031, 10.443], [3.309, 4.565, 8.291], [6.03, 0.002, 5.174], [0.724, 1.404, 5.197], [4.314, 3.45, 10.5], [3.745, 2.79, 22.135], [5.495, 3.907, 22.417], [0.248, 5.317, 21.935], [5.488, 5.278, 23.886], [0.172, 9.498, 18.258], [9.106, 8.139, 18.619], [7.356, 5.422, 19.782], [7.248, 1.324, 23.526], [7.245, 0.067, 21.944], [8.913, 1.428, 19.76], [1.994, 0.027, 23.898], [7.239, 0.291, 19.82], [7.242, 8.041, 22.127], [5.478, 9.41, 20.298], [1.962, 1.458, 20.133], [3.771, 4.132, 18.341], [0.194, 0.362, 19.772], [3.731, 5.557, 19.745], [1.956, 8.254, 18.502], [5.311, 8.177, 18.562], [3.733, 5.318, 21.935], [2.064, 2.841, 18.659], [8.998, 3.905, 22.419], [8.992, 5.28, 23.886], [0.498, 4.259, 18.26], [5.51, 4.17, 20.299], [9.0, 0.028, 23.896], [5.495, 0.028, 23.899], [5.492, 9.158, 22.426], [3.747, 0.329, 19.898], [3.742, 0.066, 21.942], [5.575, 1.464, 20.176], [0.247, 2.79, 22.137], [3.738, 6.569, 23.52], [1.995, 3.908, 22.423], [9.652, 5.045, 14.501], [0.247, 0.068, 21.938], [0.241, 8.042, 22.13], [5.499, 2.47, 23.946], [1.987, 7.721, 23.95], [9.041, 4.208, 20.175], [7.95, 0.172, 14.68], [7.185, 9.268, 18.414], [3.746, 1.321, 23.526], [5.983, 7.71, 16.577], [2.052, 6.719, 19.987], [3.639, 6.963, 18.04], [1.998, 2.47, 23.953], [5.493, 7.718, 23.948], [0.401, 1.699, 18.155], [7.754, 6.534, 17.978], [7.24, 6.571, 23.515], [7.734, 5.92, 15.26], [7.238, 5.316, 21.931], [5.464, 2.856, 18.711], [8.993, 9.158, 22.422], [0.247, 1.319, 23.526], [0.749, 4.395, 13.248], [4.769, 10.271, 16.11], [0.294, 5.583, 19.788], [7.249, 2.791, 22.132], [8.988, 7.72, 23.947], [3.744, 9.433, 18.475], [1.924, 9.427, 20.228], [1.991, 9.158, 22.423], [3.74, 8.041, 22.136], [0.28, 7.015, 18.249], [2.032, 4.16, 20.282], [1.992, 5.278, 23.897], [8.996, 2.471, 23.953], [9.008, 6.726, 20.091], [0.241, 6.572, 23.52], [9.0, 9.438, 20.269], [5.518, 7.2, 13.998], [4.312, 5.102, 15.802], [7.404, 9.736, 12.244], [3.802, 6.844, 15.37], [6.913, 1.409, 17.911], [6.857, 10.225, 16.249], [9.142, 3.007, 17.975], [0.257, 6.336, 15.277], [3.055, 3.355, 14.547], [9.457, 3.478, 15.834], [6.514, 5.771, 13.065], [0.084, 8.597, 14.976], [2.333, 8.986, 16.321], [2.958, 5.747, 13.534], [7.119, 4.037, 18.288], [8.228, 3.535, 13.012], [9.876, 1.832, 14.014], [9.423, 8.549, 12.753], [3.799, 1.69, 18.399]]}, "structure_after_r2SCAN": {"cell_angstrom": [10.5, 10.5, 29.0], "elements": "O Si O O O Si Si Si Si O O Si O O O O Si O O O O O O Si O Si O O O O O Si O O O O Si O O Si O O Si O Si Si O O O Si Si Si Si O Si Si O Si O O O Si Si O O O O O O O O O O Hf O O O Hf Hf Hf O O O Hf O O O O Hf Hf Hf Hf O Hf Hf O O O O O Hf Hf O O O Hf Hf Hf O O O O O O O Hf O O O O O O O Hf O O Hf Hf Hf O O Hf O O O O Hf O O O O O O Hf O O O Sr Ce O Ce Ce O Sr O Ce Sr O O O O Sr O O", "tags": "10011101111111000001100011010111011110101011100001010001110100000111000122221112212121111111212211222121222122221112111221121212211122112211221211111111111111111111", "positions_angstrom": [[3.267, 10.197, 14.002], [4.524, 10.298, 5.71], [1.972, 4.996, 6.256], [3.174, 0.041, 9.535], [5.247, 3.83, 12.792], [5.096, 2.719, 11.633], [3.104, 3.962, 6.826], [10.023, 7.138, 12.03], [3.825, 10.556, 15.57], [1.131, 8.834, 9.798], [9.241, 5.923, 12.754], [1.747, 10.254, 10.26], [2.061, 1.956, 13.326], [7.337, 4.611, 10.659], [4.598, 0.019, 7.348], [3.506, 0.895, 5.047], [0.924, 6.164, 6.721], [7.426, 4.479, 6.103], [9.435, 8.549, 8.42], [2.114, 10.226, 11.83], [9.162, 2.681, 10.545], [1.912, 10.171, 6.652], [0.801, 6.593, 8.29], [9.848, 1.529, 6.054], [1.145, 7.039, 12.311], [8.256, 7.314, 16.273], [3.828, 8.836, 5.486], [9.401, 8.483, 16.219], [4.62, 3.964, 6.159], [6.481, 6.754, 19.707], [4.647, 6.161, 9.937], [0.09, 7.729, 9.21], [3.237, 8.404, 8.004], [0.691, 0.96, 9.988], [2.549, 5.187, 11.008], [6.561, 7.403, 11.351], [2.943, 0.757, 12.796], [7.57, 10.186, 7.303], [6.605, 2.164, 11.226], [2.565, 8.672, 6.53], [9.494, 0.632, 12.06], [9.697, 3.078, 6.461], [7.869, 3.212, 11.382], [3.354, 1.53, 16.002], [5.837, 7.279, 9.925], [2.15, 1.126, 5.93], [9.974, 0.565, 7.367], [9.91, 5.659, 6.337], [6.497, 2.114, 6.69], [3.698, 4.835, 9.873], [7.138, 0.727, 6.12], [9.675, 1.13, 10.58], [8.919, 4.444, 6.809], [8.658, 4.427, 8.427], [4.135, 9.626, 8.633], [7.287, 5.023, 9.076], [5.314, 8.791, 9.435], [2.148, 5.748, 12.511], [6.092, 4.233, 8.305], [4.322, 1.346, 12.116], [2.488, 2.455, 6.826], [8.942, 10.105, 8.185], [6.124, 3.7, 6.762], [1.508, 7.546, 6.047], [8.492, 1.073, 5.275], [6.974, 6.609, 8.917], [8.663, 0.22, 9.653], [9.835, 7.002, 10.428], [3.309, 4.565, 8.291], [6.03, 0.002, 5.174], [0.724, 1.404, 5.197], [4.365, 3.424, 10.365], [4.731, 2.925, 21.91], [6.481, 4.042, 22.192], [1.234, 5.452, 21.71], [6.475, 5.413, 23.661], [1.151, 9.649, 18.063], [10.077, 8.316, 18.368], [8.295, 5.595, 19.586], [8.234, 1.459, 23.301], [8.232, 0.202, 21.719], [9.883, 1.566, 19.568], [2.98, 0.162, 23.673], [8.205, 0.453, 19.637], [8.229, 8.176, 21.902], [6.468, 9.543, 20.104], [2.958, 1.58, 19.885], [4.744, 4.279, 18.032], [1.178, 0.498, 19.564], [4.679, 5.663, 19.514], [2.938, 8.401, 18.278], [6.349, 8.269, 18.45], [4.72, 5.453, 21.71], [3.032, 2.93, 18.39], [9.985, 4.04, 22.195], [9.978, 5.415, 23.662], [1.478, 4.393, 18.012], [6.448, 4.291, 20.076], [9.987, 0.163, 23.671], [6.482, 0.163, 23.675], [6.479, 9.293, 22.202], [4.742, 0.456, 19.667], [4.728, 0.201, 21.718], [6.545, 1.612, 19.968], [1.234, 2.926, 21.912], [4.725, 6.704, 23.295], [2.982, 4.043, 22.198], [10.213, 5.351, 14.56], [1.233, 0.203, 21.714], [1.228, 8.177, 21.905], [6.485, 2.606, 23.721], [2.974, 7.856, 23.725], [10.012, 4.349, 19.943], [8.726, 0.407, 14.666], [8.117, 9.512, 18.206], [4.733, 1.456, 23.301], [6.793, 8.073, 16.339], [3.035, 6.846, 19.744], [4.651, 7.09, 17.795], [2.984, 2.605, 23.728], [6.479, 7.853, 23.723], [1.338, 1.831, 17.966], [8.392, 6.884, 17.858], [8.226, 6.706, 23.291], [8.314, 6.136, 15.194], [8.224, 5.452, 21.706], [6.428, 3.023, 18.498], [9.98, 9.294, 22.198], [1.234, 1.454, 23.302], [1.249, 4.618, 13.316], [5.469, 10.437, 15.432], [1.271, 5.708, 19.54], [8.236, 2.926, 21.908], [9.975, 7.855, 23.722], [4.813, 9.581, 18.214], [2.943, 9.563, 19.99], [2.977, 9.294, 22.198], [4.727, 8.176, 21.911], [1.249, 7.172, 18.058], [3.032, 4.278, 20.031], [2.978, 5.414, 23.672], [9.983, 2.606, 23.728], [9.952, 6.851, 19.792], [1.228, 6.707, 23.295], [9.972, 9.569, 20.038], [6.133, 7.636, 13.8], [5.477, 5.421, 15.025], [7.558, 9.627, 12.268], [4.679, 7.254, 15.246], [7.862, 1.63, 17.709], [7.551, 10.503, 16.133], [10.059, 3.121, 17.846], [0.763, 6.696, 15.242], [3.453, 3.639, 14.501], [10.149, 3.682, 15.705], [6.803, 5.726, 13.102], [0.787, 8.894, 14.436], [3.223, 9.109, 16.227], [3.342, 6.193, 13.515], [8.077, 4.252, 18.084], [8.142, 3.583, 12.913], [10.184, 2.217, 13.654], [9.561, 8.491, 12.713], [4.808, 1.814, 18.169]]}, "run_times": ["melt and quench of 2 cells with the learned potential PET-MAD, 64 runs (164 atoms): 2,319 to 6,924 s each on 4 vCPUs (AMD EPYC, Intel Xeon).", "r²SCAN relaxation, 128 runs (164 atoms): 512 to 8,379 s each on 16 vCPUs (AMD EPYC, Intel Xeon).", "HSE06 single point, 4 runs (164 atoms): 915 to 1,430 s each on 16 vCPUs (Intel Xeon)."]}